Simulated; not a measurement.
{"series": "A molecule parts over two of the surface's atoms (the etchant: HCl; the surface: GaN(0001), with OH on three in four of the top Ga atoms and H₂O on the rest; the atoms to which its halves are drawn: Ga and OH)", "what_changes": "the proton's relay", "about": "These values are gathered from the members' own records, and the series may have further members that aren't given here. A pair of members is compared in the methods that have both. The methods disagree on it if two put it in opposite orders, each by more than any stated margin, and it's otherwise too close to tell if one is within that margin. Signs are counted likewise. A percentage is null where the mean size is within the margin. Agreement between methods doesn't show that they're right.", "quantities": [{"quantity": "the barrier from the lowest earlier minimum on the surface to the saddle, in eV", "methods_and_checks": ["Plane-wave PAW DFT on slabs in the DFT code, with no zero-point terms. A learned potential proposed the structures, r²SCAN+rVV10 converged them, and any other method is a single point on those. This sort of step hasn't been checked against measurements. Where 17 saddles from the same search were set against experiments, mostly for small molecules on silicon and metals, r²SCAN+rVV10's energy from the gas was off by 0.38 eV on average (70% of their mean size), and too low in 16. RPBE has no dispersion term, so can put a state that dispersion binds, as it does a large adsorbed molecule, far too high. The methods' agreement is therefore also counted without it."], "members": [{"member": "H₂O", "note": "Its own record lists a doubt. Its saddle is very loose, or another motion's.", "r²SCAN+rVV10": 0.63, "HSE06-D3(BJ)": 0.63, "rev-vdW-DF2": 0.61, "RPBE": 0.56, "ωB97M-V": 0.54}, {"member": "none", "note": "Its own record lists a doubt. Its path starts with one bond already parted, for which no saddle was located. Its saddle is very loose, or another motion's.", "r²SCAN+rVV10": 0.07, "HSE06-D3(BJ)": 0.09, "rev-vdW-DF2": 0.1, "RPBE": 0.25, "ωB97M-V": 0.05}], "agreement": {"margin": 0.03, "all methods but RPBE": {"on_each_member's_sign": {"agree": 2, "disagree": 0}, "on_each_pair's_order": {"agree": 1, "disagree": 0}}, "all methods": {"on_each_member's_sign": {"agree": 2, "disagree": 0}, "on_each_pair's_order": {"agree": 1, "disagree": 0}}, "HSE06-D3(BJ) against r²SCAN+rVV10": {"on_each_member's_sign": {"agree": 2, "disagree": 0}, "on_each_pair's_order": {"agree": 1, "disagree": 0}, "mean_difference": 0.01, "mean_absolute_difference_as_percent_of_the_mean_size": 2.9, "mean_absolute_difference_in_changes_between_members_as_percent_of_their_mean_size": 3.6}, "rev-vdW-DF2 against r²SCAN+rVV10": {"on_each_member's_sign": {"agree": 2, "disagree": 0}, "on_each_pair's_order": {"agree": 1, "disagree": 0}, "mean_difference": 0.005, "mean_absolute_difference_as_percent_of_the_mean_size": 7.1, "mean_absolute_difference_in_changes_between_members_as_percent_of_their_mean_size": 8.9}, "ωB97M-V against r²SCAN+rVV10": {"on_each_member's_sign": {"agree": 2, "disagree": 0}, "on_each_pair's_order": {"agree": 1, "disagree": 0}, "mean_difference": -0.055, "mean_absolute_difference_as_percent_of_the_mean_size": 15.7, "mean_absolute_difference_in_changes_between_members_as_percent_of_their_mean_size": 12.5}, "RPBE against r²SCAN+rVV10": {"on_each_member's_sign": {"agree": 2, "disagree": 0}, "on_each_pair's_order": {"agree": 1, "disagree": 0}, "mean_difference": 0.055, "mean_absolute_difference_as_percent_of_the_mean_size": 35.7, "mean_absolute_difference_in_changes_between_members_as_percent_of_their_mean_size": 44.6}}}, {"quantity": "the largest rise on the whole way from the reactants to the products, any desorption included, in eV", "methods_and_checks": ["Plane-wave PAW DFT on slabs in the DFT code, with no zero-point terms. A learned potential proposed the structures, r²SCAN+rVV10 converged them, and any other method is a single point on those. This sort of step hasn't been checked against measurements. Where 17 saddles from the same search were set against experiments, mostly for small molecules on silicon and metals, r²SCAN+rVV10's energy from the gas was off by 0.38 eV on average (70% of their mean size), and too low in 16. RPBE has no dispersion term, so can put a state that dispersion binds, as it does a large adsorbed molecule, far too high. The methods' agreement is therefore also counted without it."], "members": [{"member": "H₂O", "note": "Its own record lists a doubt. It includes the relay's own desorption. Once what leaves is taken away, Cl133 moves by 3.1 Å and bonds to Ga94. No path with both motions was calculated, and one may rise higher.", "r²SCAN+rVV10": 1.07, "HSE06-D3(BJ)": 0.92, "rev-vdW-DF2": 0.97, "RPBE": 0.85, "ωB97M-V": 0.71}, {"member": "none", "note": "Its own record lists a doubt. Its path starts with one bond already parted, for which no saddle was located. In r²SCAN+rVV10 its surface after the step lies 0.36 eV above the lowest product found, so a better way to the gas may need up to that much less. Once what leaves is taken away, Cl133 moves by 2.6 Å and bonds to Ga94. No path with both motions was calculated, and one may rise higher.", "r²SCAN+rVV10": 0.52, "HSE06-D3(BJ)": 0.39, "rev-vdW-DF2": 0.38, "RPBE": 0.4, "ωB97M-V": 0.33}], "agreement": {"margin": 0.03, "all methods but RPBE": {"on_each_member's_sign": {"agree": 2, "disagree": 0}, "on_each_pair's_order": {"agree": 1, "disagree": 0}}, "all methods": {"on_each_member's_sign": {"agree": 2, "disagree": 0}, "on_each_pair's_order": {"agree": 1, "disagree": 0}}, "HSE06-D3(BJ) against r²SCAN+rVV10": {"on_each_member's_sign": {"agree": 2, "disagree": 0}, "on_each_pair's_order": {"agree": 1, "disagree": 0}, "mean_difference": -0.14, "mean_absolute_difference_as_percent_of_the_mean_size": 17.6, "mean_absolute_difference_in_changes_between_members_as_percent_of_their_mean_size": 3.6}, "rev-vdW-DF2 against r²SCAN+rVV10": {"on_each_member's_sign": {"agree": 2, "disagree": 0}, "on_each_pair's_order": {"agree": 1, "disagree": 0}, "mean_difference": -0.12, "mean_absolute_difference_as_percent_of_the_mean_size": 15.1, "mean_absolute_difference_in_changes_between_members_as_percent_of_their_mean_size": 7.3}, "ωB97M-V against r²SCAN+rVV10": {"on_each_member's_sign": {"agree": 2, "disagree": 0}, "on_each_pair's_order": {"agree": 1, "disagree": 0}, "mean_difference": -0.275, "mean_absolute_difference_as_percent_of_the_mean_size": 34.6, "mean_absolute_difference_in_changes_between_members_as_percent_of_their_mean_size": 30.9}, "RPBE against r²SCAN+rVV10": {"on_each_member's_sign": {"agree": 2, "disagree": 0}, "on_each_pair's_order": {"agree": 1, "disagree": 0}, "mean_difference": -0.17, "mean_absolute_difference_as_percent_of_the_mean_size": 21.4, "mean_absolute_difference_in_changes_between_members_as_percent_of_their_mean_size": 18.2}}}, {"quantity": "the saddle's energy from the gas, in eV", "methods_and_checks": ["Plane-wave PAW DFT on slabs in the DFT code, with no zero-point terms. A learned potential proposed the structures, r²SCAN+rVV10 converged them, and any other method is a single point on those. This sort of step hasn't been checked against measurements. Where 17 saddles from the same search were set against experiments, mostly for small molecules on silicon and metals, r²SCAN+rVV10's energy from the gas was off by 0.38 eV on average (70% of their mean size), and too low in 16. RPBE has no dispersion term, so can put a state that dispersion binds, as it does a large adsorbed molecule, far too high. The methods' agreement is therefore also counted without it."], "members": [{"member": "H₂O", "note": "Its own record lists a doubt. Its saddle is very loose, or another motion's.", "r²SCAN+rVV10": -1.02, "HSE06-D3(BJ)": -0.98, "rev-vdW-DF2": -0.9, "RPBE": 0.01, "ωB97M-V": -0.78}, {"member": "none", "note": "Its own record lists a doubt. Its path starts with one bond already parted, for which no saddle was located. Its saddle is very loose, or another motion's.", "r²SCAN+rVV10": -0.57, "HSE06-D3(BJ)": -0.57, "rev-vdW-DF2": -0.49, "RPBE": 0.16, "ωB97M-V": -0.37}], "agreement": {"margin": 0.03, "all methods but RPBE": {"on_each_member's_sign": {"agree": 2, "disagree": 0}, "on_each_pair's_order": {"agree": 1, "disagree": 0}}, "all methods": {"on_each_member's_sign": {"agree": 0, "disagree": 1, "too_close_to_tell": 1}, "on_each_pair's_order": {"agree": 1, "disagree": 0}}, "HSE06-D3(BJ) against r²SCAN+rVV10": {"on_each_member's_sign": {"agree": 2, "disagree": 0}, "on_each_pair's_order": {"agree": 1, "disagree": 0}, "mean_difference": 0.02, "mean_absolute_difference_as_percent_of_the_mean_size": 2.5, "mean_absolute_difference_in_changes_between_members_as_percent_of_their_mean_size": 8.9}, "rev-vdW-DF2 against r²SCAN+rVV10": {"on_each_member's_sign": {"agree": 2, "disagree": 0}, "on_each_pair's_order": {"agree": 1, "disagree": 0}, "mean_difference": 0.1, "mean_absolute_difference_as_percent_of_the_mean_size": 12.6, "mean_absolute_difference_in_changes_between_members_as_percent_of_their_mean_size": 8.9}, "ωB97M-V against r²SCAN+rVV10": {"on_each_member's_sign": {"agree": 2, "disagree": 0}, "on_each_pair's_order": {"agree": 1, "disagree": 0}, "mean_difference": 0.22, "mean_absolute_difference_as_percent_of_the_mean_size": 27.7, "mean_absolute_difference_in_changes_between_members_as_percent_of_their_mean_size": 8.9}, "RPBE against r²SCAN+rVV10": {"on_each_member's_sign": {"agree": 0, "disagree": 1, "too_close_to_tell": 1}, "on_each_pair's_order": {"agree": 1, "disagree": 0}, "mean_difference": 0.88, "mean_absolute_difference_as_percent_of_the_mean_size": 110.7, "mean_absolute_difference_in_changes_between_members_as_percent_of_their_mean_size": 66.7}}}, {"quantity": "the reaction energy, in eV", "methods_and_checks": ["Plane-wave PAW DFT on slabs in the DFT code, with no zero-point terms. A learned potential proposed the structures, r²SCAN+rVV10 converged them, and any other method is a single point on those. This sort of step hasn't been checked against measurements. Where 17 saddles from the same search were set against experiments, mostly for small molecules on silicon and metals, r²SCAN+rVV10's energy from the gas was off by 0.38 eV on average (70% of their mean size), and too low in 16. RPBE has no dispersion term, so can put a state that dispersion binds, as it does a large adsorbed molecule, far too high. The methods' agreement is therefore also counted without it. A relay comes back unchanged, so it can't change this energy. Any differences here only show which forms of the surface and the product each case's search found."], "members": [{"member": "H₂O", "note": "Its own record lists a doubt. It's to the lowest product found. The path's own is -0.58 eV in r²SCAN+rVV10.", "r²SCAN+rVV10": -0.61, "HSE06-D3(BJ)": -0.72, "rev-vdW-DF2": -0.57, "RPBE": -0.45, "ωB97M-V": -0.63}, {"member": "none", "note": "Its own record lists a doubt. It's to the lowest product found. The path's own is -0.25 eV in r²SCAN+rVV10.", "r²SCAN+rVV10": -0.61, "HSE06-D3(BJ)": -0.72, "rev-vdW-DF2": -0.57, "RPBE": -0.44, "ωB97M-V": -0.63}], "agreement": {"margin": 0.03, "all methods but RPBE": {"on_each_member's_sign": {"agree": 2, "disagree": 0}, "on_each_pair's_order": {"agree": 0, "disagree": 0, "too_close_to_tell": 1}}, "all methods": {"on_each_member's_sign": {"agree": 2, "disagree": 0}, "on_each_pair's_order": {"agree": 0, "disagree": 0, "too_close_to_tell": 1}}, "HSE06-D3(BJ) against r²SCAN+rVV10": {"on_each_member's_sign": {"agree": 2, "disagree": 0}, "on_each_pair's_order": {"agree": 0, "disagree": 0, "too_close_to_tell": 1}, "mean_difference": -0.11, "mean_absolute_difference_as_percent_of_the_mean_size": 18.0, "mean_absolute_difference_in_changes_between_members_as_percent_of_their_mean_size": null}, "rev-vdW-DF2 against r²SCAN+rVV10": {"on_each_member's_sign": {"agree": 2, "disagree": 0}, "on_each_pair's_order": {"agree": 0, "disagree": 0, "too_close_to_tell": 1}, "mean_difference": 0.04, "mean_absolute_difference_as_percent_of_the_mean_size": 6.6, "mean_absolute_difference_in_changes_between_members_as_percent_of_their_mean_size": null}, "ωB97M-V against r²SCAN+rVV10": {"on_each_member's_sign": {"agree": 2, "disagree": 0}, "on_each_pair's_order": {"agree": 0, "disagree": 0, "too_close_to_tell": 1}, "mean_difference": -0.02, "mean_absolute_difference_as_percent_of_the_mean_size": 3.3, "mean_absolute_difference_in_changes_between_members_as_percent_of_their_mean_size": null}, "RPBE against r²SCAN+rVV10": {"on_each_member's_sign": {"agree": 2, "disagree": 0}, "on_each_pair's_order": {"agree": 0, "disagree": 0, "too_close_to_tell": 1}, "mean_difference": 0.165, "mean_absolute_difference_as_percent_of_the_mean_size": 27.0, "mean_absolute_difference_in_changes_between_members_as_percent_of_their_mean_size": null}}}]}